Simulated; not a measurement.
{"formula": "Na4PuO5", "space_group": "I4/m", "property": "relaxed structure and formation energy", "method": {"name": "r²SCAN+U (U = 1 eV on Pu)", "program": "dft", "known_error": "On 18 oxides and halides of Np and Pu in our tests, each left out of the fit of its elements' energies, it missed measured formation enthalpies by 0.04 eV per atom on average, but, partly against estimated enthalpies, it put some halides 0.05 to 0.27 too low."}, "notes": ["A learned potential took the relaxation's first steps, and DFT finished it. No distortion of lower symmetry was looked for, except any that an order of spins or orbitals brings, so the crystal may be unstable against one.", "The values with spin–orbit coupling rest on a further run, with no atom moved and the spins started along c. All the others leave it out.", "The hull is built from a list of measured and predicted phases of these elements, in the same method. Most of those were relaxed by a learned potential and then loosely by DFT, which in a few left the potential's cell as it was.", "The energies of the metals with a U, and of O₂, F₂ and Cl₂, each have a shift that is fitted to measured formation enthalpies.", "The density takes Pu's mass number as 244.", "A label such as O1 counts that element's sites, in the structure's order.", "The formation energy is relative to bcc Na, Pu's fitted energy and O₂'s fitted energy.", "Our list of phases has no other structure of this formula, so none was compared.", "The moments on plutonium are the spins alone, without the orbital moment, which opposes the spin and is usually as large or larger. The real moments on plutonium, and their order, may be quite different, or they may vanish.", "Plutonium has no stable isotope, so this crystal is radioactive.", "Its gap is called direct or indirect in the zone of the magnetic cell, which is 4 times as large as the crystal's primitive cell and folds its bands.", "The formation energy isn't corrected for spin–orbit coupling.", "In our tests on NpO₂ and PuO₂, the gap in r²SCAN+U was 0.9 to 1.4 eV too narrow (against the measured gaps in McCleskey et al., J. Appl. Phys. 113, 013515, 2013).", "With spin–orbit coupling a gap in r²SCAN+U is usually too narrow, so it needn't be nearer the real one than the gap without.", "r²SCAN+U can choose the wrong magnetic order, or give one to a crystal that really has none."], "caution": "Some of these results are doubtful; see the notes after them.", "structure": {"cell": {"a": 7.439, "c": 4.638}, "sites": [["Na", "8h", 0.1991, 0.4029, 0], ["Pu", "2a", 0, 0, 0], ["O", "2b", 0, 0, 0.5], ["O", "8h", 0.0782, 0.7432, 0]], "relaxed_in": "r²SCAN+U (U = 1 eV on Pu)", "before_relaxation": {"source": "a calculated one, made by putting other elements into a structure from the Materials Project or the Crystallography Open Database and relaxing it with the learned potential PET-OMat", "space_group": "I4/m", "cell": {"a": 7.626, "c": 4.63}, "sites": [["Na", "8h", 0.2001, 0.3963, 0], ["Pu", "2a", 0, 0, 0], ["O", "2b", 0, 0, 0.5], ["O", "8h", 0.0751, 0.7469, 0]]}}, "values": {"formation_energy_eV_per_atom": -2.263, "energy_above_hull_meV_per_atom": 2, "band_gap_eV": 1.54, "gap_is_direct": false, "least_direct_gap_eV": 1.57, "density_g_per_cm3": 5.38, "volume_Å3_per_atom": 12.83, "magnetic_order": "antiferromagnetic", "kind_of_order_is_decided_in_this_method": true, "net_moment_μB_per_formula_unit": 0.0, "band_gap_with_spin_orbit_eV": 1.41, "dimensions_of_bonding": 3, "is_polar": false, "nearest_neighbours_Å": {"Pu–O": 2.0, "Na–O": 2.33}, "neighbours": {"Na": "6 O at 2.33 to 2.69 Å [NaO₆ octahedron, uneven bonds, angles 72 to 99°]", "Pu": "6 O (4 at 2.00 and 2 at 2.32 Å) [PuO₆ octahedron, uneven bonds]", "O1": "2 Pu at 2.32 Å and 4 Na at 2.35 Å", "O2": "1 Pu at 2.00 Å and 5 Na at 2.33 to 2.69 Å"}, "shortest_distances_of_other_pairs_Å": {"Na–Na": 3.29, "Na–Pu": 3.3}, "lowest_mixture_of_other_formulas": [{"formula": "Na5PuO6", "space_group": "C2/m", "share_of_atoms": 0.6, "formation_energy_eV_per_atom": -2.155, "structure_is_by_analogy": true}, {"formula": "Na3PuO4", "space_group": "Fmmm", "share_of_atoms": 0.4, "formation_energy_eV_per_atom": -2.429}], "energy_above_that_mixture_meV_per_atom": 2}, "notes_on_the_results": {"notes": ["Through its 6 O, Na shares edges with 9 Na and 3 Pu, and corners with 5 Na (Na–O–Na 162 to 180°) and 1 Pu. Through its 6 O, Pu shares edges with 12 Na, and corners with 4 Na and 2 Pu (Pu–O–Pu 180°).", "The relaxed crystal is itself among the listed phases, one built by analogy with a form of Na₄NpO₅.", "An order of the f orbitals strains the crystal by up to 0.3% and shifts atoms by up to 0.01 Å, which is averaged out in the structure that is given.", "Occupations of the f shells' natural orbitals, out of 1 for each spin, with U = 1 eV on Pu: Pu, majority 0.99 × 2, 0.55, 0.49, 0.23, 0.22, 0.18 and minority 0.32 × 2, 0.17, 0.16, 0.14, 0.09, 0.00. These 5f orbitals are found without spin–orbit coupling, which would mix them, so the real states are combinations of them.", "The electrons with a U may settle in several states, and this is the lowest that a search found in this cell. The orbitals with a U have less symmetry than the starting structure, and the atoms were free to follow.", "Its band edges weren't searched for again with spin–orbit coupling, so its gap with that may be too wide."]}, "run_times": {"relaxation_and_ground_state": ["r²SCAN+U single point, 17 runs: from 7 s (10 atoms, 75 k-points, light settings) to 2.1 min (10 atoms, 81 k-points, spin-polarised) on 4 vCPUs (Intel Xeon), summing to 10 min.", "r²SCAN+U single point, 7 runs (spin-polarised): from 7 s (10 atoms, 81 k-points) to 54 s (20 atoms, 192 k-points) on 16 vCPUs, summing to 2.2 min.", "r²SCAN+U search for the lowest filling of the orbitals, 3 runs (spin-polarised, light settings): from 19 s to 58 s (both of those: 10 atoms, 24 k-points) on 4 vCPUs (Intel Xeon), summing to 1.8 min.", "r²SCAN+U relaxation (10 atoms, 81 k-points, spin-polarised, 10 steps): 3.2 min on 4 vCPUs (Intel Xeon).", "r²SCAN+U relaxation, 5 runs (spin-polarised): from 16 s (10 atoms, 75 k-points, 4 steps) to 2.2 min (40 atoms, 96 k-points, 3 steps) on 16 vCPUs, summing to 3.8 min.", "r²SCAN+U single point with band energies, 3 runs (40 atoms, spin-polarised): from 20 s (16 k-points, bands at 13 k-points) to 74 s (96 k-points, bands at 46 k-points) on 16 vCPUs (AMD EPYC), summing to 2.6 min.", "r²SCAN+U+SOC single point with band energies (40 atoms, 16 k-points, bands at 13 k-points): 3.8 min on 16 vCPUs (AMD EPYC).", "Together these used 4.3 vCPU-hours."]}}